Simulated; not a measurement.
{"property": "energy of a planar fault", "host": "SiC", "host_structure": "4H", "fault": "single Shockley stacking fault (3,1) on (0 0 0 1)", "condition": "2×10²⁰ free electrons per cm³", "series": ["The single Shockley stacking fault (3,1) on (0 0 0 1) in 4H-SiC, by free carriers"], "definition": "The energy is the excess over the perfect crystal, for each unit of the fault's area. The fault's numbers are Zhdanov's, counted towards the Si face. A negative energy means that the faulted crystal lies below the perfect one. The carriers have a uniform background of opposite charge in place of dopants, in the neutral crystal's lattice. The smearing weakens their binding, and a deep level can draw only on the carriers of this short cell.", "method": "r²SCAN, with plane waves and PAW, in a periodic cell of 40 atoms with no vacuum, and one fault in its 50 Å. The stacking defines the structure, so none was searched for. The atoms and the cell relaxed along the normal, keeping the threefold symmetry. The plane waves faded out smoothly about a cutoff of 390 eV, with Gaussian smearing of 0.1 eV, and energies are taken to zero width. It was relaxed on 17×17×1 (generalised) k-points, and its energy is on 33×33×3 (generalised). The DFT code's search for lower electronic states ran on each final structure, and included magnetic ones. HSE06, PBEsol and LDA repeated it as single points on r²SCAN's structures, at 390, 390 and 390 eV. The structures were scaled by 1.000 for PBEsol and 0.994 for LDA, which brings the pure host to that functional's own volume. HSE06 took the coarser mesh, and its energies add r²SCAN's change from that to the finer one. There is no spin–orbit coupling, and no vibration or temperature. Neighbours are listed out to 2.30 Å, or to 1.22 times the nearest one's distance if that is more.", "known_errors": "Against measured intrinsic, I2 and single Shockley faults in 20 semiconductors, the median error was 10% (6 mJ/m²) in r²SCAN, 11% in HSE06, 18% in PBEsol and 29% in LDA. r²SCAN missed by a factor of 1.7 to 4.6 in ZnO, where it was low, and in GaN, InN, BeO, ZnS and ZnSe, where it was high. Other stackings' energies weren't checked. Cells half as long again moved 14 faults' energies by 1.2 mJ/m² (0.5%) on average, and at most by 9 (2.5%). The effect of strain or of carriers hasn't been checked against measurements.", "fault_energy_mJ_per_m2": {"r2SCAN": -2.6, "HSE06": -5.0, "PBEsol": -0.2, "LDA": -0.1}, "agreement": "A method is within 2 of zero, so the sign is unsure. They span 4.9, or 248% of their mean size.", "at_the_fault_r2SCAN": {"energy_for_each_cell_of_the_plane_meV": -1.4, "area_of_that_cell_ang2": 8.2, "on_the_coarser_mesh_mJ_per_m2": -2.2, "expansion_along_the_normal_ang": -0.003, "layers_by_cubic_or_hexagonal_stacking": "hchchchchcchhchchchc", "nearest_inequivalent_atoms": [{"element": "C", "height_ang": -4.09, "stacking": "hexagonal", "neighbours_ang": "3 Si at 1.885, 1 Si at 1.891", "bader_charge_e": -2.89}, {"element": "Si", "height_ang": -3.46, "stacking": "cubic", "neighbours_ang": "4 C at 1.885", "bader_charge_e": 2.9}, {"element": "C", "height_ang": -1.58, "stacking": "cubic", "neighbours_ang": "4 Si at 1.884", "bader_charge_e": -2.9}, {"element": "Si", "height_ang": -0.95, "stacking": "cubic", "neighbours_ang": "3 C at 1.883, 1 C at 1.890", "bader_charge_e": 2.89}, {"element": "C", "height_ang": 0.94, "stacking": "cubic", "neighbours_ang": "3 Si at 1.884, 1 Si at 1.890", "bader_charge_e": -2.9}, {"element": "Si", "height_ang": 1.56, "stacking": "hexagonal", "neighbours_ang": "3 C at 1.884, 1 C at 1.898", "bader_charge_e": 2.88}, {"element": "C", "height_ang": 3.46, "stacking": "hexagonal", "neighbours_ang": "3 Si at 1.884, 1 Si at 1.898", "bader_charge_e": -2.9}, {"element": "Si", "height_ang": 4.09, "stacking": "hexagonal", "neighbours_ang": "3 C at 1.884, 1 C at 1.898", "bader_charge_e": 2.89}]}, "perfect_crystal_r2SCAN": {"space_group": "P6_3mc (186)", "unstrained_cell_to_which_the_indices_refer": {"a_ang": 3.078, "b_ang": 3.078, "c_ang": 10.076, "alpha": 90.0, "beta": 90.0, "gamma": 120.0}, "bulk_modulus_at_fixed_shape_and_sites_GPa": 227, "unstrained_gap_eV": 2.61, "atoms": [{"element": "C", "neighbours_ang": "3 Si at 1.883, 1 Si at 1.895", "bader_charge_e": -2.89}, {"element": "Si", "neighbours_ang": "3 C at 1.883, 1 C at 1.889", "bader_charge_e": 2.9}, {"element": "C", "neighbours_ang": "4 Si at 1.887", "bader_charge_e": -2.9}, {"element": "Si", "neighbours_ang": "3 C at 1.886, 1 C at 1.895", "bader_charge_e": 2.88}]}, "structure_r2SCAN": {"space_group": "R3m (160)", "cell_ang": [[3.078, 0.0, 0.0], [1.539, 2.665, 0.0], [-1.539, -0.888, 50.38]], "atoms_ang": ["Si 0.000 0.000 0.002", "C 0.000 0.000 1.896", "Si 1.539 0.888 2.521", "C 1.539 0.888 4.409", "Si 3.078 1.777 5.040", "C 3.078 1.777 6.935", "Si 1.539 0.888 7.559", "C 1.539 0.888 9.447", "Si 0.000 0.000 10.079", "C 0.000 0.000 11.973", "Si 1.539 0.888 12.598", "C 1.539 0.888 14.485", "Si 3.078 1.777 15.118", "C 3.078 1.777 17.010", "Si 1.539 0.888 17.637", "C 1.539 0.888 19.523", "Si 0.000 0.000 20.158", "C 0.000 0.000 22.049", "Si 1.539 0.888 22.677", "C 1.539 0.888 24.563", "Si 3.078 1.777 25.187", "C 3.078 1.777 27.077", "Si 0.000 0.000 27.703", "C 0.000 0.000 29.601", "Si 3.078 1.777 30.226", "C 3.078 1.777 32.124", "Si 0.000 0.000 32.746", "C 0.000 0.000 34.637", "Si 1.539 0.888 35.266", "C 1.539 0.888 37.162", "Si 0.000 0.000 37.785", "C 0.000 0.000 39.674", "Si 3.078 1.777 40.305", "C 3.078 1.777 42.200", "Si 0.000 0.000 42.824", "C 0.000 0.000 44.712", "Si 1.539 0.888 45.343", "C 1.539 0.888 47.238", "Si 0.000 0.000 47.862", "C 0.000 0.000 49.751"]}, "run_times": ["r²SCAN relaxation of the perfect crystal, in the DFT code (8 atoms): 12 s on 8 vCPUs (AMD EPYC).", "r²SCAN relaxation of a fault, with single points of it and of the perfect crystal, in the DFT code (40 atoms): 214 s on 16 vCPUs (AMD EPYC).", "HSE06 single points on r²SCAN's structures, in the DFT code (40 atoms): 31 s on one H200.", "PBEsol search for the perfect crystal's volume, in the DFT code (8 atoms): 4 s on 8 vCPUs (AMD EPYC).", "PBEsol single points on r²SCAN's structures, in the DFT code (40 atoms): 142 s on 16 vCPUs (AMD EPYC).", "LDA search for the perfect crystal's volume, in the DFT code (8 atoms): 5 s on 8 vCPUs (AMD EPYC).", "LDA single points on r²SCAN's structures, in the DFT code (40 atoms): 131 s on 16 vCPUs (AMD EPYC)."]}